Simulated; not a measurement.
{"formula": "RbReCl6", "space_group": "R-3", "property": "magnetic ordering temperature, exchange couplings and magnons", "method": {"name": "r²SCAN linear response, with a classical Monte Carlo", "program": "The DFT code and UppASD 6.0.2"}, "notes": ["These values belong to the calculated collinear order, which may well not be the real one, and another order would have others.", "The spins are turned slightly, with all the electrons free to relax, and the energy is mapped on E = −Σ J e·e over pairs of unit vectors, so a positive J favours parallel spins.", "The Curie–Weiss temperature is much rougher than an ordering temperature, and can have the wrong sign where couplings compete.", "A coupling's neighbours are the number of such pairs that an atom of its first site has, on average.", "The values leave out spin–orbit coupling.", "The remaining notes are on the crystal's structure and ground state.", "Without a U, r²SCAN+rVV10 can turn an insulating oxide or halide with moments into a metal.", "The magnetic orders were compared without spin–orbit coupling, which is strong on Re, and can change which is lowest.", "r²SCAN+rVV10 can give a metal moments that are too large, or that the real one lacks, and can choose the wrong order."], "caution": "Some of these results are doubtful; see the notes after them.", "values": {"curie_temperature_K": 192, "mean_field_temperature_K": 263, "curie_weiss_temperature_K": 263, "model_keeps_the_order": true, "magnon_bandwidth_meV": 128, "spin_wave_stiffness_meV_Å2": 403, "exchange_stiffness_pJ_per_m": 1.6, "mean_spins_with_what_they_induce_μB": {"Re": 2.0}, "chief_couplings": [{"pair": "Re–Re", "distance_Å": 5.99, "neighbours": 6, "J_meV": 10.7}, {"pair": "Re–Re", "distance_Å": 7.73, "neighbours": 6, "J_meV": 0.6}, {"pair": "Re–Re", "distance_Å": 9.15, "neighbours": 6, "J_meV": 0.17}]}, "structure": {"cell": {"a": 9.151, "c": 8.463}, "sites": [["Rb", "3a", 0, 0, 0], ["Re", "3b", 0, 0, 0.5], ["Cl", "18f", 0.0525, 0.2272, 0.659]], "relaxed_in": "r²SCAN+rVV10", "starting_structure": "a calculated one, made by putting other elements into a structure from the Materials Project or the Crystallography Open Database and relaxing it with the learned potential PET-OMat"}, "ground_state": {"method": "r²SCAN+rVV10", "program": "dft", "energy_above_hull_meV_per_atom": 9, "magnetic_order": "ferromagnetic"}, "notes_on_the_results": {"notes": ["An oxide or a halide without a gap is often a false metal, whose couplings can be far from the real crystal's.", "In this calculation it is a metal.", "All of one atom's couplings add up to: Re +68.0 meV. The model fades them out between 12 and 24 Å, and each sum is of the faded ones, though the chief couplings are given whole.", "In the model this order is stable against every small turn, so no spiral, canting or other order lies lower.", "The magnons are from linear spin-wave theory without anisotropy. Their stiffness is the geometric mean of three principal values that run from 290 to 480 meV Å². The higher magnons would be broadened by the electrons' spin flips.", "The response is on a k-mesh of 540 points, with a smearing of 0.1 eV.", "A metal's distant couplings converge slowly. In our test on 142 metals of up to 16 atoms, by the force theorem, a k-mesh 1.5 times as fine, with the couplings faded out by 36 Å, changed the mean-field temperature by a median 1%. It changed those stiffnesses and magnon speeds that we would give as values by a median 3%, and one in ten by over 14%, and it reversed the order's stability against small turns in 9 of the metals.", "The remaining notes are on the crystal's structure and ground state.", "Another structure of this formula, one from Alexandria in space group C2/c, lies 8 meV per atom below the crystal.", "The Re ions lie on a symmetry axis and, by a rough count from the net moment, may have their d level partly filled. Uniform strains that split it led to no clearly lower state, but no run started from a Jahn–Teller distortion that alternates from ion to ion. So r²SCAN+rVV10 could have missed a gap that needs such a distortion, or an order of the orbitals or charges.", "Spin–orbit coupling takes the ground state's density of states at the Fermi level from 0.42 to 0.32 per eV per atom."]}, "run_times": {"this_property": ["r²SCAN single point (8 atoms, 100 k-points, spin-polarised, light settings): 13 s on 4 vCPUs (Intel Xeon).", "r²SCAN single point with exchange couplings (8 atoms, 540 k-points, spin-polarised): 11 min on 4 vCPUs (Intel Xeon).", "UppASD, classical Heisenberg Monte Carlo temperature scan with the model's ground state and spin waves (1 spin and 143 couplings per cell, supercells of some thousands of spins): 2.0 min on 2 vCPUs (AMD EPYC).", "Together these used 47 vCPU-minutes."]}}